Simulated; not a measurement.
{"property": "nucleation of a metal on a surface: a small cluster, flat against heaped", "metal": "Rh", "atoms": 4, "substrate": "bare monoclinic WO₃(001)", "series": ["Rh clusters on bare monoclinic WO₃(001), by the number of atoms", "Clusters of 4 atoms on bare monoclinic WO₃(001), by the metal", "Clusters of 4 Rh atoms, by the substrate"], "slab": "The slab was cut from the bulk crystal, with 4 layers of octahedra, of which the lowest 2 are held. Half of the outer W keep their upright O. Its back is bare and relaxed. Its cell has 128 atoms. The crystal's relaxed lattice is up to 2.5% from the measured one (Acta Cryst. B 25, 1420), and the slab's W planes lie 3 to 4% further apart than in that relaxed crystal. A metal can give electrons to this oxide's low empty band. Its energies would then depend more on the cell, the k-mesh and any self-trapping, which weren't tested here.", "method": "Plane-wave PAW DFT, with a dipole correction, a 2×2 k-mesh and 0.03 eV of Gaussian smearing, from which the energies are extrapolated to none. r²SCAN+rVV10 (cutoff 570 eV) chose the structures. PBEsol (510 eV) and rev-vdW-DF2 (510 eV) relaxed those again wherever they give a value, with no wider search. All are on r²SCAN+rVV10's lattice. HSE06+D3(BJ) (510 eV) gives single points on r²SCAN+rVV10's structures. In the DFT code each final energy had a search for lower electronic states with collinear spins, which doesn't try every magnetic order. There is no spin–orbit, zero-point or thermal term, and no vibrations were calculated. The free atom is in each method's lowest state, which needn't be the real atom's.", "search": "The learned potentials PET-MAD-S v1.6.0 and PET-OMat-S v1.0.0 (with D3) and a third one relaxed 522 random, grown and altered starts, some of them as deep as the lone adatom, and any that split or came within 4.3 Å of its periodic image was dropped. r²SCAN+rVV10 at 450 eV on a 1×1 k-mesh shifted off Γ began to relax 30 of their low structures, and went on with 11, of which 4 had the full settings. A potential also chose some of the relaxations' steps, but every structure here ends on DFT's own forces (at most 0.06 eV/Å, or 0.08 in the other relaxed methods).", "definitions": "A cluster is heaped if an atom sits on top of others, or stands over 1.2 Å above one and clearly further from the slab, so an upright one counts. Any other is called flat, and can be tilted, puckered or even three-dimensional. Either may be a saddle. One under which a bond of the slab has parted counts apart, as reacted. Reactions, alloying and defects weren't searched for. But for their difference, the energies are of the lower of flat and heaped, and a positive binding is a gain.", "known_errors": "This method missed our own marks against measurements. In r²SCAN+rVV10, dimers' binding on metals had a median error of 47% (0.09 eV; always guessing the measured median gives 34%), too strong in 6 of 14, with the right sign in 10 of 11 changes over 0.1 eV. Lone atoms' binding, nearly all on metals, had a median error of 26% (0.53 eV; always guessing the measured median gives 15%), too strong in 21 of 26, with the right sign in 48 of 62 changes over 0.1 eV. Whether the flat cluster of six is the lower gave the observed wetting in 50 of 59 pairs, and wrongly said 'wets' in 9 and 'does not wet' in 0, while guessing that metals alone are wetted gets 50. No nitride, silica or passivated face was among these. A search of twice the effort from another seed, on 25 random pairs of this sort, ended over 0.1 eV lower for 8 of 129 structures and as much higher for 1 (by at most 1.2 eV, or 11% of that one's binding against free atoms). It found 6 forms that the first hadn't, and missed 3. With a denser mesh (and a metal one layer thicker) or a wider sheet, the binding per atom of 12 clusters of four against free atoms moved by at most 0.09 eV (2%). Heaped less flat moved by at most 0.11 eV (10% of its mean size), but for one case whose new search missed the lowest heap, by 2.0 eV.", "doubts": ["Some of these results are doubtful; see the notes after them."], "energies_eV": {"heaped less flat, for the whole cluster (positive if flat is lower)": {"r²SCAN+rVV10": 0.2, "PBEsol": 0.2, "rev-vdW-DF2": 0.19, "HSE06+D3(BJ)": -0.34}, "binding per atom, against lone adatoms": {"r²SCAN+rVV10": 0.18, "PBEsol": 0.54, "rev-vdW-DF2": 0.61, "HSE06+D3(BJ)": 0.11}, "binding of the last atom, against a lone adatom": {"r²SCAN+rVV10": 0.79, "PBEsol": 1.13, "rev-vdW-DF2": 1.31}, "energy per atom over the bulk metal": {"r²SCAN+rVV10": 2.12, "PBEsol": 2.22, "rev-vdW-DF2": 2.12}, "binding per atom, against free atoms": {"r²SCAN+rVV10": 3.66, "PBEsol": 4.46, "rev-vdW-DF2": 3.99, "HSE06+D3(BJ)": 2.87}, "binding against two clusters, of 2 and 2 atoms": {"r²SCAN+rVV10": 1.38, "PBEsol": 1.99, "rev-vdW-DF2": 2.11, "HSE06+D3(BJ)": 1.3}}, "agreement_on_the_sign": {"heaped less flat, for the whole cluster (positive if flat is lower)": "the methods disagree", "binding per atom, against lone adatoms": "all 4 methods agree"}, "structures_in_r²SCAN+rVV10": {"surface_cell_ang": [[10.42, 0.0], [-0.04, 10.42]], "flat": {"shape": "planar", "raised_atoms": 0, "distances_between_neighbours_ang": [2.25, 2.31, 2.31, 2.34, 3.25, 3.26], "each_atom's_nearest_in_the_slab_ang": ["O 2.04", "O 2.03", "O 2.03", "O 2.17, O 2.28"], "heights_over_the_clean_slab's_highest_atom_but_H_ang": [1.02, 0.95, 0.6, 0.54], "largest_move_of_a_slab_atom_but_H_ang": 0.3, "bader_charge_e": 1.39, "atoms'_Hirshfeld_moments_muB": [1.1, 0.8, 0.6, 1.2], "moment_of_the_cell_muB": 4.4, "work_function_eV": 4.86, "binding_within_the_cluster_lifted_off_and_frozen_eV": 8.92, "binding_of_that_frozen_cluster_to_the_slab_eV": 5.74, "distance_to_its_periodic_image_ang": 8.1, "atoms_from_its_middle_ang": ["Rh -1.01 -1.26 0.24", "Rh -1.22 1.03 0.18", "Rh 0.99 1.28 -0.18", "Rh 1.24 -1.05 -0.24"], "nearest_slab_atoms_ang": ["O 2.31 2.62 -0.94", "O -2.31 2.37 -0.89", "O -2.48 -2.22 -0.79", "O 2.70 -2.56 -0.78", "O 1.29 -1.18 -2.52", "O -1.28 -0.83 -2.74", "W 2.86 -2.42 -2.53", "O 1.72 1.35 -3.23", "W -2.42 -2.33 -2.57", "W 0.22 0.22 -3.24", "O -0.89 1.71 -3.10"]}, "heaped": {"shape": "three-dimensional", "raised_atoms": 1, "distances_between_neighbours_ang": [2.39, 2.43, 2.43, 2.46, 2.47, 2.5], "each_atom's_nearest_in_the_slab_ang": ["O 3.91", "O 2.13", "O 2.00", "O 2.19, O 2.23"], "heights_over_the_clean_slab's_highest_atom_but_H_ang": [2.06, 0.1, 1.11, -0.08], "largest_move_of_a_slab_atom_but_H_ang": 0.26, "bader_charge_e": 1.05, "atoms'_Hirshfeld_moments_muB": [1.0, 0.2, 0.0, -0.2], "moment_of_the_cell_muB": 1.0, "work_function_eV": 5.06, "binding_within_the_cluster_lifted_off_and_frozen_eV": 9.22, "binding_of_that_frozen_cluster_to_the_slab_eV": 5.24, "distance_to_its_periodic_image_ang": 8.2, "atoms_from_its_middle_ang": ["Rh -0.55 -0.52 1.27", "Rh 0.65 -1.16 -0.70", "Rh 0.98 1.10 0.31", "Rh -1.08 0.58 -0.88"], "nearest_slab_atoms_ang": ["O 2.10 2.20 -0.93", "O 1.00 -1.77 -2.71", "O -2.73 2.02 -0.78", "O -1.24 1.28 -2.99", "O 2.35 -3.00 -0.78", "W -0.06 -0.24 -3.19", "O -1.63 -1.32 -2.70", "W -2.76 2.35 -2.50", "W 2.55 -2.92 -2.49", "O 1.39 0.87 -3.16"]}}, "states_in_HSE06+D3(BJ)": {"flat": {"moment_of_the_cell_muB": 4.8, "work_function_eV": 4.62}, "heaped": {"moment_of_the_cell_muB": 1.1, "work_function_eV": 5.03}, "clean slab": {"band_edges_from_the_vacuum_on_a_2x2_mesh_through_Gamma_eV": [-9.0, -6.79]}, "D3's_part_of_heaped_less_flat_which_can_jump_with_coordination_eV": 0.05}, "lone_adatom": {"binding_against_the_free_atom_eV": {"r²SCAN+rVV10": 3.49, "PBEsol": 3.92, "rev-vdW-DF2": 3.38, "HSE06+D3(BJ)": 2.76}, "in_r²SCAN+rVV10": {"each_atom's_nearest_in_the_slab_ang": ["O 2.09, O 2.23, O 2.28, O 2.37"], "heights_over_the_clean_slab's_highest_atom_but_H_ang": [-0.2], "largest_move_of_a_slab_atom_but_H_ang": 0.57, "bader_charge_e": 0.81, "atoms'_Hirshfeld_moments_muB": [1.7], "moment_of_the_cell_muB": 1.8, "work_function_eV": 5.88}}, "free_atom's_unpaired_electrons": {"r²SCAN+rVV10": 3.0, "PBEsol": 3.0, "rev-vdW-DF2": 3.0, "HSE06+D3(BJ)": 3.0}, "bulk_metal_cohesive_energy_eV": {"r²SCAN+rVV10": 5.79, "PBEsol": 6.67, "rev-vdW-DF2": 6.11}, "clean_slab_in_r²SCAN+rVV10": {"band_edges_from_the_vacuum_on_a_2x2_mesh_through_Gamma_eV": [-8.25, -6.91]}, "other_runs": "Those of the lone adatom, the clean slab and the other references are in this pair's record of two atoms, and each smaller cluster's in its own.", "notes_on_the_results": {"doubts": ["An atom of the heaped cluster of 3 lies 0.7 Å below the slab's highest atom but H, and so in the surface or a hollow of it.", "The program questioned the state or energy of the lone adatom in HSE06+D3(BJ) (dispersion_reference_change), the flat cluster in HSE06+D3(BJ) (dispersion_reference_change), the heaped cluster in HSE06+D3(BJ) (dispersion_reference_change, excitonic_instability) and the clean slab in HSE06+D3(BJ) (dispersion_reference_change)."]}, "run_times": ["relaxations with a learned potential, and not DFT, 5 runs (132 atoms): 1 to 24 s each on one shared H100.", "search for a cluster's structures on the learned potential PET-MAD-S v1.6.0 (132 atoms): 1,179 s on 8 vCPUs (AMD EPYC).", "search for a cluster's structures on the learned potential PET-OMat-S v1.0.0 (132 atoms): 852 s on 8 vCPUs (Intel Xeon).", "r²SCAN+rVV10 points of a first look at a cluster, in the DFT code, 12 runs (132 atoms): 330 to 1,178 s each on 8 vCPUs (AMD EPYC, AMD EPYC 9755, Intel Xeon).", "r²SCAN+rVV10 points of a first look at a cluster (first steps chosen on PET-OMat-S v1.0.0, corrected to them), in the DFT code, 7 runs (132 atoms): 422 to 985 s each on 8 vCPUs (AMD EPYC 9755, Intel Xeon).", "r²SCAN+rVV10 points of a first look at a cluster (first steps chosen on PET-MAD-S v1.6.0, corrected to them), in the DFT code, 11 runs (132 atoms): 398 to 980 s each on 8 vCPUs (AMD EPYC, AMD EPYC 9755, Intel Xeon).", "r²SCAN+rVV10 points that relax a cluster (first steps chosen on PET-MAD-S v1.6.0, corrected to them), in the DFT code, 3 runs (132 atoms): 506 to 805 s each on 8 vCPUs (AMD EPYC, AMD EPYC 9755).", "r²SCAN+rVV10 points that relax a cluster, in the DFT code, 5 runs (132 atoms): 376 to 1,207 s each on 8 vCPUs (AMD EPYC, Intel Xeon).", "r²SCAN+rVV10 points that relax a cluster, with the search for lower states, in the DFT code, 3 runs (132 atoms): 3,375 to 4,013 s each on 16 vCPUs (AMD EPYC, Intel Xeon).", "r²SCAN+rVV10 points that relax a cluster, with the search for lower states (first steps chosen on PET-MAD-S v1.6.0, corrected to them), in the DFT code (132 atoms): 5,545 s on 16 vCPUs (AMD EPYC).", "search for a cluster's structures at the lone adatom's depth, on the learned potential PET-MAD-S v1.6.0 (132 atoms): 489 s on 16 vCPUs (AMD EPYC).", "search for a cluster's structures at the lone adatom's depth, on the learned potential PET-OMat-S v1.0.0 (132 atoms): 291 s on 16 vCPUs (AMD EPYC).", "r²SCAN+rVV10 points that relax a cluster (first steps chosen on PET-OMat-S v1.0.0, corrected to them), in the DFT code, 3 runs (132 atoms): 2,775 to 3,520 s each on 8 vCPUs (Intel Xeon).", "PBEsol points that relax a cluster, with the search for lower states, in the DFT code, 2 runs (132 atoms): 867 to 2,275 s each on 16 vCPUs (Intel Xeon).", "rev-vdW-DF2 points that relax a cluster, with the search for lower states, in the DFT code, 2 runs (132 atoms): 605 to 1,044 s each on 16 vCPUs (AMD EPYC).", "HSE06+D3(BJ) single point of a cluster on its slab, with the search for lower states, in the DFT code, 2 runs (132 atoms): 398 to 456 s each on one H100.", "r²SCAN+rVV10 single points of a cluster lifted off its slab, with the search for lower states, in the DFT code, 2 runs (4 atoms): 1,269 to 1,638 s each on 8 vCPUs (Intel Xeon)."]}